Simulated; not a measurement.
{"material": "Pd5TlAs", "space_group": "P4/mmm (123)", "method": "Plane-wave PAW DFT in our DFT code, on a perfect, fully ordered crystal, which may really be disordered, or stable only at another pressure or temperature. The main method, r²SCAN, relaxed it at 0 K within its space group, and searched its primitive cell for a lower electronic or magnetic state. Its Fermi surface is in r²SCAN, PBEsol, LAK (the meta-GGA of Lebeda, Aschebrock and Kümmel), HSE06 and r²SCAN with spin–orbit coupling, all from that structure and any moments, with no further search. Spin–orbit coupling is left out unless it's named. The interpolated bands were cut into sheets at a row of energies, for a thermal mean at 295 K, and Chambers's formula was summed over the electrons' semiclassical orbits on them, without magnetic breakdown. Except in any section on phonons, the scattering isn't calculated. Every state is assumed to have either the same mean free path λ or the same relaxation time, whose size then cancels from the weak-field Hall coefficient.", "definitions": "The Hall tensor R is that of E = (R B) × J, and is negative for electrons. Its mean is a third of its trace. The Hall density is 1/|eR|, from that mean, and counts the carriers only for a single round pocket. ρλ is the resistivity times an equal path, and its mean is that of the mean conductivity. The Hall mobility is the size of the mean R over the mean resistivity, so in an anisotropic metal it mixes directions. It's left out where the anisotropy is extreme, or puts it above the mobility for every choice of axes. The ballistic conductance is per area of the named plane. x lies along a, y in the plane of a and b, and z at right angles to both.", "tests": "Our tests, as shares of a Hall tensor's largest component (or of 0.5e-10 m³/C, if that is more), for assumed scattering: in the main method, finer meshes and sheets moved about 4,000 metals' tensors at 0 K by a median 0.3%, about one in 100 by over 10%, and the worst by 56%. Our own sum over the triangles stands in for the orbits where the usual sheets failed, where ρλ differs over tenfold between directions, or where the tensors at 0 and 295 K lie very far apart. In PBEsol, VASP with BoltzTraP2 repeated 131 cells of up to 8 atoms within a median 2.5% for equal paths and 5% for equal times, though a tenth were over about 20% off, and the worst 73%. The finer settings moved the mean transverse magnetoresistance at 100 T nm by a median 0.3% of itself and up to 20%, where it's over 0.001%. HSE06's k-mesh is twice as coarse as the others', and neither it nor the phonons' meshes were tested.", "lab_check": "Our Hall coefficients missed their lab check, which was fixed beforehand for equal paths. In 15 nonmagnetic compounds at room temperature, two of them silicides and none an aluminide, the main method's differed from the measured ones by a median 59%, with one sign wrong, and 5 of 14 elements' signs were wrong too. For equal times the compounds' differed by 57%, with no sign wrong. With the phonons' own scattering they differed by 39%, with no sign wrong, in the 14 that gave a value. Most of the measurements are of films or were read off figures, and three doubtful ones were left out. Other studies of three of our worst misses, which we looked for only afterwards, differ from those used by up to tenfold and lie nearer to ours, so these figures may overstate our errors up to twofold.", "series": ["Crystals in P4/mmm with 1 As, 1+4 Pd and 1 X in the primitive cell: Hall coefficients", "Crystals in P4/mmm with 1+4 Pd, 1 Tl and 1 X in the primitive cell: Hall coefficients"], "doubts": ["Some of these results are doubtful; see the notes after them."], "with_the_phonons'_scattering": "Its phonons weren't calculated, so its stability is unchecked too.", "Hall_coefficient_at_295_K_for_assumed_scattering_1e-10_m3_C": {"r²SCAN": {"equal_mean_free_paths": {"field along a": -1.55, "field along c": 7.57, "mean": 1.49}, "equal_relaxation_times": {"field along a": 2.83, "field along c": 4.38, "mean": 3.34}}, "PBEsol": {"equal_mean_free_paths": {"field along a": -2.94, "field along c": 6.68, "mean": 0.265}, "equal_relaxation_times": {"field along a": 2.22, "field along c": 3.33, "mean": 2.59}}, "LAK": {"equal_mean_free_paths": {"field along a": 0.057, "field along c": 6.85, "mean": 2.32}, "equal_relaxation_times": {"field along a": 3.84, "field along c": 4.92, "mean": 4.2}}, "HSE06": {"equal_mean_free_paths": {"field along a": -2.3, "field along c": 6.74, "mean": 0.713}, "equal_relaxation_times": {"field along a": 2.8, "field along c": 3.99, "mean": 3.19}}, "r²SCAN with spin–orbit coupling": {"equal_mean_free_paths": {"field along a": -1.01, "field along c": 8.85, "mean": 2.27}, "equal_relaxation_times": {"field along a": 3.56, "field along c": 5.16, "mean": 4.1}}}, "its_mean_for_equal_paths": {"sign": "All 5 methods with a value have it positive, though they share that assumption.", "range_across_methods_1e-10_m3_C": 2.06, "as_percent_of_their_mean_size": 150.0}, "from_that_mean": {"r²SCAN": {"sign": "as of holes", "Hall_density_1e22_per_cm3": 4.19, "Hall_density_per_atom": 0.692, "Hall_mobility_for_each_nm_of_path_cm2_V_s": 0.44}, "LAK": {"sign": "as of holes", "Hall_density_1e22_per_cm3": 2.69, "Hall_density_per_atom": 0.444, "Hall_mobility_for_each_nm_of_path_cm2_V_s": 0.705}, "HSE06": {"sign": "as of holes", "Hall_density_1e22_per_cm3": 8.76, "Hall_density_per_atom": 1.45, "Hall_mobility_for_each_nm_of_path_cm2_V_s": 0.199}, "r²SCAN with spin–orbit coupling": {"sign": "as of holes", "Hall_density_1e22_per_cm3": 2.74, "Hall_density_per_atom": 0.453, "Hall_mobility_for_each_nm_of_path_cm2_V_s": 0.672}}, "by_band_in_r²SCAN_for_equal_paths": {"about": "The bands near the Fermi level, upwards in energy, but for those with next to no part. Two that a screw axis sticks together on a face of the zone count as one.", "bands": [{"percent_of_the_conductivity": 4.6, "part_of_the_mean_Hall_coefficient_1e-10_m3_C": 3.85}, {"percent_of_the_conductivity": 44.1, "part_of_the_mean_Hall_coefficient_1e-10_m3_C": 6.85}, {"percent_of_the_conductivity": 51.2, "part_of_the_mean_Hall_coefficient_1e-10_m3_C": -8.89}, {"percent_of_the_conductivity": 0.1, "part_of_the_mean_Hall_coefficient_1e-10_m3_C": -0.322}]}, "magnetoresistance": {"about": "The rise of the resistivity in a field, in % and to no finer than 0.001, for equal paths. It depends only on the field times the path. A mean is over fields and currents along x, y and z. These values have no lab check.", "transverse_mean": {"r²SCAN": {"100 T nm": 1.6, "1000 T nm": 46.0}, "PBEsol": {"100 T nm": 1.5, "1000 T nm": 45.0}, "LAK": {"100 T nm": 1.8, "1000 T nm": 46.0}, "HSE06": {"100 T nm": 1.5, "1000 T nm": 43.0}, "r²SCAN with spin–orbit coupling": {"100 T nm": 1.6, "1000 T nm": 46.0}}, "longitudinal_mean": {"r²SCAN": {"100 T nm": 0.35, "1000 T nm": 9.9}, "PBEsol": {"100 T nm": 0.34, "1000 T nm": 10.0}, "LAK": {"100 T nm": 0.38, "1000 T nm": 9.5}, "HSE06": {"100 T nm": 0.34, "1000 T nm": 9.6}, "r²SCAN with spin–orbit coupling": {"100 T nm": 0.35, "1000 T nm": 10.0}}, "in_r²SCAN_at_100_T_nm": {"field along x": {"current along x": 0.45, "current along y": 2.3, "current along z": 1.4}, "field along y": {"current along x": 2.3, "current along y": 0.45, "current along z": 1.4}, "field along z": {"current along x": 1.1, "current along y": 1.1, "current along z": 0.14}}}, "Fermi_surface": {"r²SCAN": {"rho_lambda_1e-16_ohm_m2": {"along a": 39.3, "along c": 26.5, "mean": 33.9}, "mean_speed_1e5_m_s": 6.98, "ballistic_conductance_1e15_S_m2": {"(001)": 0.259, "(100)": 0.195, "(110)": 0.21, "(101)": 0.214, "(111)": 0.215}}, "PBEsol": {"rho_lambda_1e-16_ohm_m2": {"along a": 41.6, "along c": 25.9, "mean": 34.6}, "mean_speed_1e5_m_s": 6.77, "ballistic_conductance_1e15_S_m2": {"(001)": 0.259, "(100)": 0.186, "(110)": 0.201, "(101)": 0.209, "(111)": 0.208}}, "LAK": {"rho_lambda_1e-16_ohm_m2": {"along a": 36.5, "along c": 27.5, "mean": 32.9}, "mean_speed_1e5_m_s": 6.91, "ballistic_conductance_1e15_S_m2": {"(001)": 0.258, "(100)": 0.207, "(110)": 0.222, "(101)": 0.222, "(111)": 0.224}}, "HSE06": {"rho_lambda_1e-16_ohm_m2": {"along a": 40.3, "along c": 29.3, "mean": 35.8}, "mean_speed_1e5_m_s": 8.22, "ballistic_conductance_1e15_S_m2": {"(001)": 0.242, "(100)": 0.19, "(110)": 0.203, "(101)": 0.203, "(111)": 0.204}}, "r²SCAN with spin–orbit coupling": {"rho_lambda_1e-16_ohm_m2": {"along a": 39.7, "along c": 26.1, "mean": 33.8}, "mean_speed_1e5_m_s": 6.86, "ballistic_conductance_1e15_S_m2": {"(001)": 0.26, "(100)": 0.194, "(110)": 0.208, "(101)": 0.215, "(111)": 0.214}}}, "at_0_K": {"Hall_coefficient_1e-10_m3_C": {"r²SCAN": {"equal_mean_free_paths": {"field along a": -1.59, "field along c": 7.92, "mean": 1.58}, "equal_relaxation_times": {"field along a": 2.71, "field along c": 4.4, "mean": 3.27}}}, "largest_change_of_a_component_with_finer_meshes_and_sheets_in_r²SCAN": {"equal_mean_free_paths": {"1e-10_m3_C": 0.027, "percent_of_the_largest_component": 0.3}, "equal_relaxation_times": {"1e-10_m3_C": 0.03, "percent_of_the_largest_component": 0.7}}}, "copper_calculated_likewise": {"Hall_coefficient_at_295_K_1e-10_m3_C": {"with_the_phonons'_scattering": {"r²SCAN": -0.399, "PBEsol": -0.389, "RPBE": -0.477}, "equal_mean_free_paths": {"r²SCAN": -0.357, "PBEsol": -0.358, "LAK": -0.35, "HSE06": -0.375}, "equal_relaxation_times": {"r²SCAN": -0.452, "PBEsol": -0.453, "LAK": -0.444, "HSE06": -0.472}}, "transverse_magnetoresistance_at_100_T_nm_percent": {"r²SCAN": 0.027, "PBEsol": 0.027, "LAK": 0.027, "HSE06": 0.028}}, "structure_in_r²SCAN": {"conventional_cell": {"lengths_A": [4.0329, 4.0329, 7.1075], "angles_deg": [90.0, 90.0, 90.0]}, "primitive_vectors_A": [[4.0329, 0.0, 0.0], [0.0, 4.0329, 0.0], [0.0, 0.0, 7.1075]], "fractional_sites": [["Pd", 0.0, 0.0, 0.0], ["Pd", 0.0, 0.5, 0.2928], ["Pd", 0.5, 0.0, 0.2928], ["Pd", 0.0, 0.5, 0.7072], ["Pd", 0.5, 0.0, 0.7072], ["Tl", 0.5, 0.5, 0.0], ["As", 0.0, 0.0, 0.5]]}, "notes_on_the_results": {"doubts": ["For a field along at least one axis, the Hall coefficient's sign depends on the scattering.", "In r²SCAN its bands' parts of the mean Hall coefficient for equal paths nearly cancel, so unequal scattering could change even its sign."]}, "run_times": ["r²SCAN relaxation of the crystal, with a search for lower electronic states, in our DFT code (7 atoms): 109 s on 32 vCPUs (Intel Xeon).", "r²SCAN Fermi sheets at 295 K, with their orbits in a magnetic field, in our DFT code (7 atoms): 57 s on 16 vCPUs (AMD EPYC).", "r²SCAN Fermi sheets at 0 K, with their orbits in a magnetic field, in our DFT code, 2 runs (7 atoms): 13 to 36 s each on 16 vCPUs (AMD EPYC, Intel Xeon).", "PBEsol Fermi sheets at 295 K, with their orbits in a magnetic field, in our DFT code (7 atoms): 35 s on 16 vCPUs (AMD EPYC).", "LAK Fermi sheets at 295 K, with their orbits in a magnetic field, in our DFT code (7 atoms): 36 s on 16 vCPUs (AMD EPYC).", "HSE06 Fermi sheets at 295 K, with their orbits in a magnetic field, in our DFT code (7 atoms): 94 s on 16 vCPUs (Intel Xeon).", "r²SCAN with spin–orbit coupling Fermi sheets at 295 K, with their orbits in a magnetic field, in our DFT code (7 atoms): 221 s on 16 vCPUs (Intel Xeon)."]}